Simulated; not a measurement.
{"what": "The least recoil energy that knocks F off a surface, as in sputtering and in the ion step of plasma atomic layer etching", "surface": "bare amorphous InGaZnO₄, then modified (O replaced by 2 F: 1 in the cell, or 0.9 per nm²)", "kick": "It's given to the F atom, along the outward normal.", "series": "Other records change the material, its ending, the modifier, its coverage, the kicked atoms or the angle.", "method": "Born–Oppenheimer molecular dynamics in plane-wave PAW DFT, with r²SCAN in VASP, a cutoff of 400 eV and no dipole correction. It has Γ alone, Gaussian smearing of 0.08 eV, whose free energy it follows, and the PAW files F, Ga_d, H, In_d, O and Zn.", "search": "The kicked atoms are given one common velocity, and the rest start still, at 0 K. Velocity Verlet moves them on VASP's forces, with no thermostat and a time step that keeps each move under about 0.1 Å. As bonds stretch, the electrons are solved again from spin-polarised starts, and a lower state is taken. A trial near the threshold then goes back to about where that state became the lower. The energy that it still gains is added to the outward motion of the kicked atoms and their ligands. A trial ends once the leading atom has turned back, or has come clear, with whatever it carries, by 2.5 Å more than the covalent radii's sum and at least 4 Å, or by 0.8 Å less once it's over the whole slab and pulled by under 0.2 eV/Å. One that does neither in 1.6 ps or 700 steps, or that nears the slab's next image, counts as not leaving. One that is clear counts as leaving if it has energy to spare. That is its kinetic energy along the normal, less the binding that remains and the numerical drift of the total energy, of which a hot molecule, or one with atoms that weren't kicked, is charged only its rise's share. The binding comes from the slab and the fragment calculated apart, each neutral and as it stands. Kicks are tried until one that takes it off and one that doesn't lie within 6%. That assumes that a stronger kick never does less, which can fail where the atom runs into others or can take them with it. Where that seemed likely, a weaker kick was tried too.", "limits": "This is one site and one direction, and counts only the first flight. What leaves is taken to be neutral, and the electrons stay in their lowest state that was found. Their total spin is free to change, which a real flight may be too quick for, and would then cost more. There are no vibrations, which would spread the threshold, and no spin–orbit coupling, which would lower it for a heavy open-shell atom. It isn't the ion energy at which sputtering begins, since an ion passes on only part of its energy, and that has to be turned outwards.", "check_against_measurements": "Three thresholds in r²SCAN were checked against electron-beam damage. A threshold's largest part is the energy to free an atom, which was checked by 24 elements' cohesive energies, without zero-point or spin–orbit terms. In r²SCAN those are a mean of 0.36 eV (6%) off, and the differences between elements 0.51 eV (25%), of which 94% have the right sign. The three thresholds meet the marks that were set beforehand, and those differences miss theirs, of 20%. Neither check has a surface of this sort, so it's unchecked.", "slab": "Ga₁₂In₁₂Zn₁₂F₂H₆O₅₀, over 116 Å². The slab was cut from a glass that the learned potential PET-MAD-S 1.6 quenched from the melt, and that r²SCAN+rVV10 relaxed to zero stress. Its lower part is held, and carries three split water molecules. That potential placed the water, and annealed the slab, and r²SCAN+rVV10 then chose among several forms. Of the surface before its modification: This is one patch of 1.2 nm² of one glass, whose sites differ from each other and from other patches'. The modified layer is the lowest, in r²SCAN+rVV10 in our DFT code, of those that learned potentials proposed after 4,931 trial structures. A plasma leaves a layer that is less ordered, and often thicker. Its lattice is r²SCAN+rVV10's, from our DFT code. Its free atoms were relaxed in r²SCAN in VASP, to a largest force of 0.04 eV/Å.", "threshold_in_r²SCAN": {"eV": 6.35, "between_eV": [6.268, 6.613], "found": "where the spare energy vanishes, by interpolation", "the_F_leaves_just_above_it_as": "F", "ratio_to_the_frozen_removal_energy": 1.1}, "the_kicked_atoms": {"about": "In r²SCAN, before the kick. Bonds are judged by distance, up to 1.25 times the covalent radii's sum, but none is counted between a compound's cations, and only one for an H on a non-metal. Bader's charges scatter by about 0.1 e between like atoms.", "kicked_mass_Da": 19.0, "depth_of_the_F_under_the_highest_atom_Å": 0.0, "bonds_to_the_rest_Å": {"F–In": [2.12], "F–Ga": [1.94]}, "Bader_charges_e": {"the_kicked_F": -0.75, "mean_of_the_atoms_that_hold_it": {"Ga": 1.93, "In": 1.85}}, "the_slab's_gap_on_these_k_points_eV": 1.98}, "frozen_removal_energy": {"about": "The energy to take the kicked atoms far away with every atom frozen, theirs and the slab's, as single points on the r²SCAN structure. The slab and the free atoms are each neutral, and each the lowest that a few starting spins led to. The other methods start from r²SCAN's electronic states, and only rVV10 has long-range dispersion. Nothing relaxes, so it's more than a desorption energy.", "eV": {"r²SCAN": 5.78, "r²SCAN+rVV10": 5.84, "PBEsol": 5.9, "RPBE": 5.29, "HSE06": 5.65}, "the_methods": "agree that it costs energy", "spread_eV": 0.61, "spread_%_of_r²SCAN's": 10.5, "moments_in_r²SCAN_μB": {"free F": 1, "the slab that is left": 1.0}}, "trials_in_r²SCAN": [{"kick_eV": 6.268, "outcome": "F comes clear, but would fall back", "after_fs": 84, "steps_calculated": 42, "highest_rise_Å": 3.62, "kinetic_energy_along_the_normal_eV": 0.65, "binding_that_remains_eV": 0.71, "spare_eV": -0.1, "gained_by_changes_of_spin_state_eV": 0.04, "drift_of_the_total_energy_%_of_the_kick": 0.7}, {"kick_eV": 6.613, "outcome": "F leaves", "after_fs": 71, "steps_calculated": 42, "highest_rise_Å": 3.5, "kinetic_energy_along_the_normal_eV": 1.09, "binding_that_remains_eV": 0.72, "spare_eV": 0.31, "gained_by_changes_of_spin_state_eV": 0.01, "drift_of_the_total_energy_%_of_the_kick": 0.8}, {"kick_eV": 8.398, "outcome": "F leaves", "after_fs": 48, "steps_calculated": 39, "highest_rise_Å": 3.29, "kinetic_energy_along_the_normal_eV": 2.99, "binding_that_remains_eV": 0.78, "spare_eV": 2.19, "gained_by_changes_of_spin_state_eV": 0.02, "drift_of_the_total_energy_%_of_the_kick": 0.2}], "the_slowest_flight_that_left": {"about": "In r²SCAN, after the kick of 6.613 eV. The rise, the kinetic energy and the pull are along the normal, for the centre of mass of the kicked atoms with any ligands that hung on them, less any that have broken away. Their moment is that within the PAW spheres, which hold only part of it.", "columns": ["fs", "rise_Å", "kinetic_energy_eV", "the_cell's_potential_energy_eV", "pull_back_eV_per_Å", "moment_μB"], "rows": [[6.74, 0.54, 5.64, 0.99, 2.87, 0.0], [14.35, 1.07, 4.07, 2.49, 2.76, 0.0], [21.78, 1.51, 2.97, 3.5, 2.18, 0.0], [32.32, 2.04, 2.04, 4.34, 1.34, 0.29], [44.68, 2.56, 1.52, 4.77, 0.73, 0.42], [58.57, 3.07, 1.22, 4.98, 0.43, 0.49]], "hardest_pull_eV_per_Å": 3.08, "at_a_rise_of_Å": 0.8, "as_F_comes_clear": {"angle_from_the_normal_deg": 18, "kinetic_energy_of_its_sideways_motion_eV": 0.12, "kinetic_energy_of_the_slab_eV": 0.36, "largest_move_of_an_atom_of_the_slab_Å": 0.31}}, "least_energy_of_a_particle_that_could_give_the_kick": {"about": "By the kinematics of one elastic head-on collision, from the r²SCAN threshold. They hold only for one direct hit from behind the atom, as by an electron that has crossed a thin foil, and aren't thresholds for a plasma's ions.", "an_ion_eV": {"He": 11.0, "Ne": 6.36, "Ar": 7.27, "Kr": 10.5, "Xe": 14.4}, "an_electron_keV": 52.3}, "tests_of_the_method": {"The frozen removal energy in r²SCAN on a shifted 2×2 mesh": {"eV": 5.87, "difference_eV": 0.09, "difference_%": 1.5}}, "structure": {"about": "In Å, with atoms counted from 0.", "cell": [[10.829, 0.0, 0.0], [0.318, 10.751, 0.0], [0.0, 0.0, 25.2]], "symbols": ["O", "O", "Zn", "Zn", "O", "In", "In", "O", "O", "O", "Zn", "O", "O", "In", "Ga", "Ga", "O", "O", "O", "O", "O", "Zn", "O", "In", "In", "O", "O", "O", "O", "In", "O", "In", "Zn", "O", "Ga", "Zn", "In", "O", "Zn", "O", "O", "H", "H", "O", "H", "H", "O", "H", "H", "In", "O", "O", "O", "O", "Ga", "O", "O", "Zn", "O", "O", "Ga", "O", "O", "O", "O", "Ga", "Ga", "In", "Zn", "Zn", "In", "In", "Ga", "O", "O", "O", "O", "Ga", "O", "O", "Zn", "O", "Zn", "O", "O", "O", "O", "O", "Ga", "Ga", "Ga", "O", "F", "F"], "positions": [[8.868, 9.608, 3.05], [4.489, 2.702, 5.114], [3.717, 7.121, 3.902], [6.086, 3.032, 4.03], [6.423, 4.947, 3.963], [3.377, 4.463, 5.578], [2.622, 1.39, 5.402], [1.716, 3.176, 5.243], [3.888, 10.652, 4.162], [0.259, 7.92, 5.051], [0.766, 6.134, 4.088], [2.601, 5.678, 4.016], [10.501, 5.272, 5.447], [7.698, 0.346, 4.124], [4.83, 9.322, 5.173], [9.493, 8.29, 4.071], [5.386, 7.717, 4.442], [3.435, 8.628, 6.243], [8.09, 4.944, 6.619], [6.345, 10.305, 5.376], [8.415, 7.617, 5.45], [1.709, 9.127, 5.236], [9.246, 10.39, 5.787], [6.727, 6.307, 5.645], [10.23, 7.105, 6.838], [7.258, 2.042, 5.269], [2.184, 5.177, 7.183], [3.678, 0.929, 7.12], [9.913, 2.411, 6.734], [0.573, 3.853, 6.89], [4.987, 5.459, 6.582], [7.68, 9.351, 6.783], [4.381, 7.154, 7.381], [0.994, 0.127, 5.881], [10.218, 0.599, 6.681], [8.079, 2.971, 6.749], [5.629, 1.426, 6.6], [6.286, 7.765, 7.385], [2.419, 8.978, 7.968], [6.467, 2.804, 7.964], [10.09, 6.826, 2.95], [9.985, 6.903, 2.0], [9.552, 5.044, 5.396], [6.706, 1.677, 2.732], [6.159, 1.301, 2.038], [6.772, 5.285, 3.134], [2.513, 8.651, 3.381], [1.832, 8.44, 2.737], [3.297, 10.146, 3.561], [2.277, 5.456, 9.229], [0.588, 8.487, 7.908], [3.251, 7.337, 8.909], [10.411, 5.494, 8.181], [7.119, 5.664, 9.17], [10.222, 9.257, 9.087], [8.813, 8.291, 8.223], [6.534, 0.061, 8.033], [5.651, 4.558, 8.299], [2.858, 10.266, 9.314], [1.491, 2.402, 8.421], [2.932, 1.253, 8.785], [9.971, 0.314, 8.562], [4.195, 4.617, 9.627], [4.291, 1.735, 9.977], [8.973, 3.399, 9.312], [8.661, 4.988, 8.424], [7.123, 7.527, 9.157], [6.345, 1.187, 9.7], [3.88, 8.403, 10.419], [9.014, 0.132, 11.417], [1.985, 2.984, 12.107], [10.661, 2.096, 9.674], [4.692, 3.373, 10.891], [7.421, 7.908, 13.101], [8.342, 7.82, 10.634], [1.188, 1.389, 11.214], [10.461, 6.839, 12.662], [8.253, 3.411, 11.052], [7.441, 10.645, 11.253], [1.045, 4.217, 10.622], [0.848, 8.076, 11.899], [9.354, 1.981, 11.45], [1.918, 10.349, 11.044], [3.848, 3.495, 12.487], [6.503, 2.926, 10.982], [5.781, 8.373, 10.297], [8.918, 5.001, 11.757], [10.667, 9.579, 10.895], [8.625, 6.859, 12.217], [7.017, 8.88, 11.593], [10.801, 5.252, 11.729], [2.599, 8.757, 11.81], [0.906, 6.697, 10.395], [0.605, 4.163, 13.209]], "held_atoms": [0, 1, 2, 3, 4, 5, 6, 7, 8, 9, 10, 11, 12, 13, 14, 15, 16, 17, 18, 19, 20, 21, 22, 23, 24, 25, 26, 27, 28, 29, 30, 31, 32, 33, 34, 35, 36, 37, 38, 39, 40, 41, 42, 43, 44, 45, 46, 47, 48], "kicked_atoms": [93], "direction_of_the_kick": [0, 0, 1], "moves_of_over_0.2_Å_by_the_end_of_the_trial_at_6.613_eV": {"In 70": [-0.02, -0.05, 0.26], "O 79": [-0.07, -0.02, 0.3], "F 93": [0.45, -0.3, 3.5]}}, "run_times": ["r²SCAN relaxation in VASP (94 atoms): 1,191 s on 16 vCPUs (Intel Xeon).", "single point in VASP (r²SCAN), 7 runs (93 to 94 atoms): 164 to 1,561 s each on 16 vCPUs (AMD EPYC).", "single points of a free atom or molecule in VASP, in several spin states (r²SCAN) (1 atoms): 45 s on 16 vCPUs (AMD EPYC).", "a leg of a r²SCAN trajectory in VASP, 10 runs (94 atoms): 2,930 to 7,546 s each on 16 vCPUs (AMD EPYC).", "single points in VASP (r²SCAN, r²SCAN+rVV10, PBEsol, RPBE), 2 runs (93 to 94 atoms): 465 to 788 s each on 16 vCPUs (AMD EPYC).", "single points of a free atom or molecule in VASP, in several spin states (r²SCAN, r²SCAN+rVV10, PBEsol, RPBE) (1 atoms): 59 s on 16 vCPUs (AMD EPYC).", "r²SCAN single point in VASP, with Bader's charges by critic2 (94 atoms): 271 s on 16 vCPUs (AMD EPYC).", "single points in VASP (r²SCAN, HSE06), 2 runs (93 to 94 atoms): 824 to 1,668 s each on 16 vCPUs (AMD EPYC, Intel Xeon).", "single points of a free atom or molecule in VASP, in several spin states (r²SCAN, HSE06) (1 atoms): 47 s on 16 vCPUs (AMD EPYC)."]}